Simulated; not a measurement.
{"formula": "CoIr6Ga5", "space_group": "Immm", "property": "magnetic ground state among collinear orders", "method": {"name": "r²SCAN", "program": "dft", "known_error": "On metals of V to Ni other than oxides and halides in our tests, it told rightly whether a magnet has a net moment or is an antiferromagnet in 82 of 96, made strong magnets' net moments 14% too large on average, and gave moments to 13 of 22 that have no magnetic order. Its competing phases and elements may have used any of our builds. Put on one zero, their energies agreed within 0.13 meV per atom in nine of ten, but about one magnetic run in fifty ended in another state."}, "notes": ["The moments are spins alone, and a site's is that within a sphere whose radius is about 0.4 of its atom's shortest bond.", "A label such as Ir1 counts that element's sites, in the structure's order.", "The values with spin–orbit coupling rest on a further run, with no atom moved and the spins started along c. All the others leave it out.", "The polarisation is averaged over about 0.1 eV.", "Moments that are too large can reverse the polarisation's sign, as they do in iron.", "In our tests r²SCAN made most magnetic metals' net moments too large, a few by over half. A weak moment can be several times too large, and even a large one may not be real."], "caution": "Some of these results are doubtful; see the notes after them.", "structure": {"cell": {"a": 4.251, "b": 6.03, "c": 12.788}, "sites": [["Co", "2a", 0, 0, 0], ["Ir", "4h", 0, 0.2456, 0.5], ["Ir", "8l", 0, 0.252, 0.1683], ["Ga", "2d", 0.5, 0, 0.5], ["Ga", "4i", 0, 0, 0.3324], ["Ga", "4j", 0.5, 0, 0.1606]], "relaxed_in": "r²SCAN", "starting_structure": "a calculated one from the Alexandria database"}, "values": {"magnetic_order": "ferromagnetic", "kind_of_order_is_decided_in_this_method": true, "net_moment_μB_per_formula_unit": 2.56, "magnetisation_T": 0.18, "site_moments_μB": {"Co": 2.07, "Ir1": 0.15, "Ir2": 0.08}, "spin_polarisation_at_fermi_level_percent": 15, "with_spin_orbit": {"sizes_of_spin_moments_μB": {"Co": 2.07, "Ir": 0.11}, "net_spin_moment_μB_per_formula_unit": 2.62}, "without_it_on_the_same_k_points": {"sizes_of_spin_moments_μB": {"Co": 2.09, "Ir": 0.11}, "net_spin_moment_μB_per_formula_unit": 2.65}, "list_of_orders": [{"order": "parallel spins", "energy_meV_per_magnetic_atom": 0}, {"order": "spins opposed in none of the Co–Co pairs at 4.25 Å, none at 6.03 Å and 2/3 at 7.38 Å", "energy_meV_per_magnetic_atom": 6.6}, {"order": "spins opposed in all of the Co–Co pairs at 4.25 Å, none at 6.03 Å and 2/3 at 7.38 Å", "energy_meV_per_magnetic_atom": 15.0}, {"order": "spins opposed in none of the Co–Co pairs at 4.25 Å, all at 6.03 Å and 2/3 at 7.38 Å", "energy_meV_per_magnetic_atom": 19.0}]}, "ground_state": {"method": "r²SCAN", "program": "dft", "energy_above_hull_meV_per_atom": 0}, "notes_on_the_results": {"notes": ["By their coarse meshes of k-points, the list's energies can be several meV off.", "This is the lowest state found from seven collinear starts. The list's distances and energies, per Co, are from rougher runs with fewer k-points, on the structure relaxed from parallel spins. With the full k-points, and relaxed only where that promised a gain, the best other state lies 10.0 meV per Co higher. The list leaves out further states, from +19.6 up."]}}